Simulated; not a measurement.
{"formula": "NaMnP2O7", "space_group": "P2_1", "property": "magnetocrystalline anisotropy and orbital moments", "method": {"name": "r²SCAN with spin–orbit coupling, in the projected form, by second variation, without the spins' canting", "program": "dft", "known_error": "Our tests hardly cover such a crystal, and so don't give its error. r²SCAN has no unique form for spins that can tilt. On 60 random magnets with small cells, in the DFT code but with older PAW data and coarser k-meshes, the spin–orbit part in its multicollinear form, which we trust less, differed from the projected form's by a median of 21%, and had the other sign for 6."}, "notes": ["The anisotropy field is 2K/M, the magnetic hardness is √(K/μ₀M²), and the bound on the energy product is for a coercivity as large as that field.", "The anisotropy is for 0 K, and includes the dipolar energy. We haven't tested the orbital moments against measurements.", "An element's sites are numbered as they come in the structure.", "The remaining notes are on the crystal's structure and ground state.", "In our tests on oxides, the gap in r²SCAN with a U missed measured ones by 0.5 eV on average, and was about as often too wide as too narrow.", "r²SCAN+U can choose the wrong magnetic order, or give one to a crystal that really has none."], "caution": "Some of these results are doubtful; see the notes after them.", "values": {"anisotropy_constant_MJ_per_m3": 0.25, "anisotropy_energy_meV_per_magnetic_atom": 0.2, "easy_axis": "[1 0 0.93]", "hard_axis": "[1 0 −0.32]", "direction_is_clear_of_the_known_error": null, "anisotropy_field_T": 1.8, "magnetic_hardness_parameter": 1.58, "bound_on_the_energy_product_kJ_per_m3": 25, "spin_magnetisation_T": 0.35, "orbital_moments_μB": {"spins along [1 0 0.93]": {"Mn": -0.018}, "spins along b": {"Mn": -0.012}}}, "structure": {"cell": {"a": 4.744, "b": 8.209, "c": 7.227, "beta": 109.67}, "sites": [["Na", "2a", 0.01, 0, 0.2465], ["Mn", "2a", 0.0101, 0.4201, 0.2293], ["P", "2a", 0.4036, 0.2275, 0.0149], ["P", "2a", 0.403, 0.1456, 0.6181], ["O", "2a", 0.2228, 0.3695, 0.0519], ["O", "2a", 0.215, 0.9912, 0.6076], ["O", "2a", 0.2647, 0.6062, 0.3255], ["O", "2a", 0.2633, 0.7377, 0.8661], ["O", "2a", 0.2802, 0.0612, 0.0271], ["O", "2a", 0.2882, 0.2411, 0.4313], ["O", "2a", 0.3652, 0.2632, 0.7866]], "relaxed_in": "r²SCAN+U (U = 1.7 eV on Mn)", "starting_structure": "a calculated one from the Open Quantum Materials Database"}, "ground_state": {"method": "r²SCAN+U", "program": "dft", "energy_above_hull_meV_per_atom": 0, "magnetic_order": "ferromagnetic"}, "notes_on_the_results": {"notes": ["These values may be far off, even in sign, since it is an insulator whose Mn has 4 of one spin's d orbitals, and none of the other's, over 80% full.", "Spin–orbit coupling is added to the collinear state by second variation. In r²SCAN the spin moments within atomic spheres are Mn 3.34, O5 0.03, O6 0.03 μB. This calculation leaves out the U, so its moments and gap differ from the ground state's. Without spin–orbit coupling, and on a rough k-mesh, the gap is about 1.3 eV.", "The easiest direction comes out as [1 0 0.93]. Spins along b cost 0.204 meV per magnetic atom more, and along [1 0 −0.32], the hardest, 0.450. The barrier between the first two is K = 0.247 MJ/m³. In our tests on insulators semilocal functionals have missed by as much as this K, so which direction is easiest is in some doubt.", "In meV per magnetic atom, the energy along b less that along [1 0 0.93] is made of +0.207 from spin–orbit coupling in second variation and −0.003 from the dipolar fields between the atoms (without a sample's shape). Half the change in each element's spin–orbit energy is Na +0.000, Mn +0.215, P +0.000, O −0.007. That splits what two elements cause together equally between them, and would add up to the first part if second order were exact.", "Orbital moments are means over a site's atoms, projected on orthogonalised (Löwdin) atomic orbitals, in second variation, and positive where parallel to the atom's spin.", "The dipolar part is summed over the spin density of the run without spin–orbit coupling. It leaves out each atom's field on itself, taking an atom to be all the points that lie nearest to it. With touching spheres as the atoms, it would be +0.004 meV per magnetic atom, in place of −0.003.", "In its projected form, r²SCAN sees the spin density only along the direction that is being tested, so a tilt of the spins away from that direction has no exchange field. Symmetry lets the spins cant when they lie along some of these directions. The projected form leaves out the energy of that canting, which can exceed the whole anisotropy, and reverse its sign. Second variation in the multicollinear form, which includes canting but can also give an ion a false anisotropy, above all one of spin ½, would make the whole energy along b less that along [1 0 0.93] +0.215 meV per magnetic atom, in place of +0.204.", "The finest k-mesh has 320 points, with a smearing of 0.05 eV. The directions are compared by their free energies at that smearing. The PAW data and the cutoff, of 594 eV, are the defaults of the DFT code."]}, "run_times": {"this_property": ["r²SCAN single point (22 atoms, 40 k-points, spin-polarised): 41 s on 4 vCPUs (Intel Xeon).", "NumPy and SciPy, dipolar sum over the spin density: 25 s on 4 vCPUs (Intel Xeon).", "r²SCAN single point with force-theorem magnetic anisotropy, continued from the converged state, 3 runs (22 atoms, 40 k-points, spin-polarised): from 2.0 min to 7.1 min (320-point k-mesh for the non-self-consistent bands) on 4 vCPUs (Intel Xeon), summing to 15 min.", "Together these used 64 vCPU-minutes."]}}